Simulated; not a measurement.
{"formula": "AgAu2In2", "space_group": "P4/mbm", "property": "plasma frequency and Fermi velocity", "method": {"name": "r²SCAN", "program": "The DFT code and BoltzTraP2 26.3.1", "known_error": "In our tests on 28 metals, its plasma frequencies missed the measured ones by 13% in the median and were mostly too high, most of all in the magnets Fe and FeSn, at 1.7 and 2.6 times the measured."}, "notes": ["BoltzTraP2 interpolated the bands from 1700 irreducible k-points. The sums over the Fermi surface are at 300 K, without spin–orbit coupling. The plasma frequency is Drude's, unscreened. All electrons are taken to have one mean free path λ, which isn't calculated. Correlations that make electrons heavier are left out."], "values": {"plasma_frequency_eV": 7.06, "rms_fermi_velocity_1e5_m_per_s": 11.5, "resistivity_times_mean_free_path_1e-16_ohm_m2": 12.0, "lowest_plasma_frequency_eV": 6.29, "highest_plasma_frequency_eV": 8.38, "resistivity_times_mean_free_path_along_best_axis_1e-16_ohm_m2": 8.91, "resistivity_times_mean_free_path_along_worst_axis_1e-16_ohm_m2": 14.5}, "structure": {"cell": {"a": 7.449, "c": 3.724}, "sites": [["Ag", "2a", 0, 0, 0], ["Au", "4g", 0.1393, 0.6393, 0], ["In", "4h", 0.3358, 0.8358, 0.5]], "relaxed_in": "r²SCAN", "starting_structure": "a calculated one from the Alexandria database"}, "ground_state": {"method": "r²SCAN", "program": "dft", "energy_above_hull_meV_per_atom": 102, "magnetic_order": "none"}, "notes_on_the_results": {"notes": ["The plasma frequency is 6.29 eV in the ab plane and 8.38 along c, with a root mean square of 7.06. On their own k-mesh, these sums have 0.30 states per eV and atom at the Fermi level.", "The resistivity times λ is 14.5 × 10⁻¹⁶ Ω m² in the ab plane and 8.91 along c, with a harmonic mean of 12.0.", "The remaining notes are on the crystal's structure and ground state.", "Another structure of this formula, one from Alexandria in space group Pmmn, lies 71 meV per atom below the crystal."]}, "run_times": {"this_property": ["r²SCAN single point with band energies (10 atoms, 216 k-points, bands at 48 k-points): 56 s on 4 vCPUs (Intel Xeon).", "r²SCAN single point with band energies, 9 runs (10 atoms, 216 k-points): from 16 s (bands at 110 k-points) to 44 s (bands at 320 k-points) on 16 vCPUs, summing to 4.4 min.", "BoltzTraP2, band interpolation and Boltzmann transport, 5 runs (10 atoms): from 9 s (6 bands, 48 irreducible k-points) to 26 s (7 bands, 1,700 irreducible k-points) on 4 vCPUs (AMD EPYC), summing to 69 s.", "Together these used 79 vCPU-minutes."]}}